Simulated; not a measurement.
{"formula": "C6H5FN2O", "space_group": "P2_1/c", "property": "effective masses", "method": {"name": "r²SCAN+rVV10 without spin–orbit coupling or phonons, as the bare bands' conductivity masses, averaged over each edge's carriers at 300 K", "program": "The DFT code and BoltzTraP2 26.3.1"}, "notes": ["A carrier's mass is the harmonic mean over directions.", "The distance to the next band is the least at one k-point, among the states within 0.1 eV of the edge.", "The remaining notes are on the crystal's structure and ground state.", "In a crystal of molecules, the gap in r²SCAN+rVV10 was typically 35 to 45% narrower than by G₀W₀ in our tests."], "values": {"electron_mass_mₑ": 4.5, "electron_masses_by_direction_mₑ": {"at 15° from c": 2.2, "at 15° from the normal to the bc plane": 7.0, "along b": 14}, "electron_density_of_states_mass_mₑ": 6.4, "effective_density_of_conduction_states_at_300_K_per_cm3": 4e+20, "conduction_bottom_at": "Γ", "distance_to_the_next_conduction_band_eV": 0.0, "hole_mass_mₑ": 3.6, "hole_masses_by_direction_mₑ": {"at 17° from [101]": 1.8, "at 24° from the normal to the bc plane": 5.2, "along b": 10}, "hole_density_of_states_mass_mₑ": 4.0, "effective_density_of_valence_states_at_300_K_per_cm3": 2e+20, "valence_top_at": "Γ", "distance_to_the_next_valence_band_eV": 0.0}, "structure": {"cell": {"a": 7.747, "b": 8.455, "c": 8.88, "beta": 89.44}, "sites": [["C", "4e", 0.008, 0.2319, 0.3242], ["C", "4e", 0.1458, 0.2492, 0.4333], ["C", "4e", 0.2057, 0.1045, 0.9836], ["C", "4e", 0.3373, 0.122, 0.5834], ["C", "4e", 0.3384, 0.1007, 0.0872], ["C", "4e", 0.4092, 0.241, 0.1397], ["H", "4e", 0.0422, 0.6137, 0.1972], ["H", "4e", 0.1487, -0.0036, 0.9419], ["H", "4e", 0.1874, 0.5755, 0.9003], ["H", "4e", 0.3859, -0.0115, 0.1286], ["H", "4e", 0.5139, 0.2449, 0.2191], ["O", "4e", 0.172, 0.6787, 0.8475], ["N", "4e", 0.0437, 0.6457, 0.7468], ["N", "4e", 0.2136, 0.1124, 0.4844], ["F", "4e", 0.3967, 0.5183, 0.1323]], "relaxed_in": "r²SCAN+rVV10", "starting_structure": "a measured one from the Crystallography Open Database"}, "ground_state": {"method": "r²SCAN+rVV10", "program": "dft", "energy_above_hull_meV_per_atom": 389, "magnetic_order": "none"}, "notes_on_the_results": {"notes": ["The remaining notes are on the crystal's structure and ground state.", "Its volume ends 8% smaller than in the measured structure from which it began. The calculation leaves out thermal and zero-point expansion."], "on_the_method": {"known_error": "We have no test on crystals of molecules or on bands as narrow as its electrons' and holes', whose masses depend strongly on the functional, and whose real carriers often hop as small polarons."}}, "run_times": {"this_property": ["r²SCAN+rVV10 single point with band energies, 7 runs (60 atoms, 3×3×3 k-mesh): from 5 s (bands at 12 k-points) to 66 s (bands at 258 k-points) on 16 vCPUs, summing to 3.4 min.", "BoltzTraP2, band interpolation and Boltzmann transport (60 atoms, 8 bands, 493 irreducible k-points): 11 s on 4 vCPUs (Intel Xeon).", "Together these used 55 vCPU-minutes."]}}